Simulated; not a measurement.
{"step": "CH3CH(CH3)NCH* → CH3C(CH3)NCH* + H*", "face": "NiAl(100)", "about": "Part of a network of reactions for the thermal atomic layer deposition of NiAl on itself. The slab was cut from the crystal at rev-vdW-DF2's lattice (a = 2.881 Å), and is 8.6 Å thick, with its lowest 57% of atoms held and Al outermost. In rev-vdW-DF2 its surface energy is 26% above that of the lowest face that was tried, (110), at chemical potentials midway between those of the film's equilibria with its two neighbouring solids. In rev-vdW-DF2's tests of this slab with Cl, CO and an adatom, a finer k-mesh than the energies' moved an energy of adsorption by up to 0.02 eV (1.4%), a wider cell (where the site was the same) by 0.007 eV (0.4%), and more held layers by 0.03 eV (1.9%), where the percentages are of those energies' mean size.", "method": "Plane-wave PAW DFT in our DFT code. rev-vdW-DF2 made the structures and vibrations, from starts that learned potentials proposed, and r²SCAN+rVV10, optB88-vdW and RPBE are single points on those structures. optB88-vdW is close kin to rev-vdW-DF2, so their agreement shows little, and RPBE has no dispersion, so it binds large fragments too weakly. A star marks what is adsorbed. Each fragment is alone in its cell on a clean face, where a film that grows is crowded and rough. Energies are electronic, with no zero-point energy unless they say so. The slab is Al48Ni36, with its lowest 48 atoms held, in a cell of 1.00 nm² by 27.5 Å, with a dipole correction. Its k-mesh is 2×2 shifted for structures and 3×3 shifted for energies, which are extrapolated from a Gaussian smearing of 0.2 eV. Each energy had a search for lower electronic states. rev-vdW-DF2's also tested for a magnet, and the other methods have spin only where it found one. Wavenumbers are with the slab held still, so by the reduced mass the stretch of a bond to one of its atoms is too low, by up to about half where that atom is much the lighter. Reactants and products are each at their lowest found, and apart, from runs that aren't among those timed here. Atoms count as bonded within 1.22 times the sum of their covalent radii plus 0.1 Å, and hollows of different stacking aren't told apart.", "search": "The learned potential PET-MAD began 18 scans and 40 guesses with the bonds half made, and refined the lowest, which it also tried at 24 other places. Another learned potential climbed from 32 copies of the lowest tops. DFT tried 1 of the lowest paths, and a lower one may exist. Moves between sites and conformers are taken to be faster than the step. One calculator jumped between all these structures, which is the likely cause of any warning on its trajectory's energy.", "known_errors": ["Against 15 barriers of small molecules on Ru, Rh, Ir and NiAl, derived from measurements (three are those of functionals that match molecular beams, one of them RPBE), the mean absolute error was 0.41 eV (46% of the mean size) in rev-vdW-DF2, 0.50 (55%) in r²SCAN+rVV10, 0.35 (39%) in optB88-vdW and 0.16 (18%) in RPBE. On average rev-vdW-DF2 put the 7 from the gas 0.56 eV (77%) too low, the 5 splittings on the surface 0.29 eV (31%) too low and the 3 recombinations 0.28 eV (22%) too high. In rev-vdW-DF2, 29 differences between them of over 0.2 eV (0.87 on average) were 58% off, and 86% had the right sign. So rev-vdW-DF2 missed our pass mark (0.2 eV and 25%, with differences under 50% off and 85% right in sign). RPBE met it. Trends between faces are barely tested. No measured case had a halogen, a precursor or a large ligand, or was on Mo or a silicide.", "A random 162 steps were searched again on PET-MAD alone, about three times as hard and from another seed. In rev-vdW-DF2 its top was over 0.1 eV lower (about 14% of a typical barrier) in 24, and that much higher in 11. Only 10 of the lower ones were converged saddles that lead to the products, and those were at most 0.5 eV lower.", "As a test of the program alone, VASP made r²SCAN+rVV10 single points on the same structures for 1099 steps of smaller fragments without spin. Its barriers differed from our DFT code's by a mean 0.004 eV (0.6% of their mean size), and by at most 0.03."], "outcome": "The top is a saddle that was converged on DFT's forces, with a negative curvature along its mode. DFT relaxations from its two sides gave the structures before and after it. Those could stop at 0.05 eV/Å, so either may be a shelf and no true minimum.", "top_above_the_reactants_eV": {"rev-vdW-DF2": 1.02, "r²SCAN+rVV10": 1.08, "optB88-vdW": 1.05, "RPBE": 1.08, "range": "0.06 eV, 6% of their mean size (0.06 eV without RPBE)"}, "reaction_energy_eV": {"rev-vdW-DF2": 0.52, "r²SCAN+rVV10": 0.53, "optB88-vdW": 0.5, "RPBE": 0.4, "range": "0.13 eV, 27% of their mean size (0.03 eV without RPBE)", "signs": "agree"}, "rates": {"about": "By transition-state theory, at kT/h over the highest in free energy of the top and the two sides, with no tunnelling, diffusion or count of equivalent paths. Where two fragments meet, a constant is per site, and is to be multiplied by both coverages. The adsorbate's atoms vibrate harmonically on a rigid slab, with imaginary modes and those under 50 cm⁻¹ raised to that, which understates the entropy of what is loosely bound.", "°C": [200, 300, 400], "forward": {"rev-vdW-DF2_zero_point_change_to_the_top_eV": -0.15, "rev-vdW-DF2_prefactor_over_the_top_at_300_°C_per_s": "4.0e+12", "log10_rate_constant_per_s": {"rev-vdW-DF2": [3.3, 5.0, 6.2], "r²SCAN+rVV10": [2.7, 4.5, 5.7], "optB88-vdW": [3.0, 4.8, 6.0], "RPBE": [2.7, 4.5, 5.7], "range": [0.6, 0.5, 0.5], "range_without_RPBE": [0.6, 0.5, 0.5]}}, "backward": {"rev-vdW-DF2_zero_point_change_to_the_top_eV": -0.01, "rev-vdW-DF2_prefactor_over_the_top_at_300_°C_per_s": "1.1e+12", "log10_rate_constant_per_s": {"rev-vdW-DF2": [6.8, 7.7, 8.4], "r²SCAN+rVV10": [6.4, 7.4, 8.1], "optB88-vdW": [6.4, 7.4, 8.1], "RPBE": [5.0, 6.3, 7.1], "range": [1.8, 1.4, 1.3], "range_without_RPBE": [0.4, 0.3, 0.3]}}}, "in_rev-vdW-DF2": {"apart": {"CH3CH(CH3)NCH*": "C to 2 Al; N to 2 Al", "CH3C(CH3)NCH*": "C to 2 Al; N to 1 Al", "H*": "H to 1 Al"}, "along_the_path": {"before": {"eV_against_the_top_on_the_structures_mesh": -0.14, "parting_C4–H5_Å": 1.17, "bonded": "C to 2 Al; N to 1 Al"}, "top": {"eV_against_the_top_on_the_structures_mesh": 0.0, "parting_C4–H5_Å": 1.57, "bonded": "C to 2 Al; N to 1 Al; H to 1 Al"}, "after": {"eV_against_the_top_on_the_structures_mesh": -0.39, "parting_C4–H5_Å": 2.81, "bonded": "C to 2 Al; N to 1 Al; H to 1 Al"}}, "at_the_top": {"bonds_to_the_slab_Å": {"C1–Al(s)": [1.99, 2.15], "N3–Al(s)": [1.98], "H5–Al(s)": [1.72]}, "own_bonds_Å": {"C1–N3": 1.45, "N3–C4": 1.35, "C4–C6": 1.51, "C4–C10": 1.5}, "bader_charge_e": -2.12, "bader_charges_e": {"C1": -0.86, "N3": -1.35, "C4": 0.49, "C6": 0.03, "C10": 0.02}, "work_function_eV": {"clean": 4.22, "with_it": 3.63}, "largest_move_of_a_slab_atom_Å": 0.28, "wavenumbers_cm-1": "600i 96 123 144 172 204 240 251 302 400 435 490 638 660 732 753 848 917 947 976 1040 1095 1179 1236 1306 1346 1355 1396 1408 1423 1438 1479 2915 2933 2951 2973 3001 3009 3034", "structure_Å": "C1 0.00 0.00 1.51; H2 0.44 -0.40 2.44; N3 -0.98 1.04 1.75; C4 -1.99 0.79 2.62; H5 -3.01 0.00 1.72; C6 -1.84 -0.31 3.65; H7 -1.07 -0.02 4.39; H8 -1.54 -1.26 3.19; H9 -2.79 -0.45 4.18; C10 -2.82 1.96 3.07; H11 -2.37 2.38 3.99; H12 -2.84 2.76 2.31; H13 -3.85 1.66 3.29; Al(s) -0.53 -1.55 0.12; Al(s) 1.17 0.56 0.00; Al(s) -1.27 2.10 0.11; Al(s) -3.06 -0.21 0.02"}}, "run_times": ["a search for a fragment's poses with the learned potential PET-MAD (97 atoms): 599 s on 16 vCPUs (AMD EPYC).", "a search for a step's saddles with the learned potential PET-MAD (97 atoms): 453 s on 16 vCPUs (Intel Xeon).", "rev-vdW-DF2 search for a saddle and its ends in our DFT code, with the learned potential PET-MAD choosing the steps (97 atoms): 302 s on 16 vCPUs (AMD EPYC).", "rev-vdW-DF2 relaxation of a slab in our DFT code (84 atoms): 53 s on 16 vCPUs (Intel Xeon).", "rev-vdW-DF2 single point on a slab in our DFT code, with a search for lower electronic states, 3 runs (84 to 97 atoms): 37 to 383 s each on 16 vCPUs (AMD EPYC, Intel Xeon).", "r²SCAN+rVV10 single point on a slab in our DFT code, with a search for lower electronic states, 2 runs (84 to 97 atoms): 130 to 365 s each on 16 vCPUs (AMD EPYC, Intel Xeon).", "optB88-vdW single point on a slab in our DFT code, with a search for lower electronic states, 2 runs (84 to 97 atoms): 73 to 97 s each on 16 vCPUs (Intel Xeon).", "RPBE single point on a slab in our DFT code, with a search for lower electronic states, 2 runs (84 to 97 atoms): 44 to 54 s each on 16 vCPUs (Intel Xeon).", "searches for saddles and their ends with a learned potential, and not DFT (97 atoms): 22 s on one shared H100.", "rev-vdW-DF2 force constants of an adsorbate by finite differences in our DFT code, 3 runs (97 atoms): 402 to 916 s each on 16 vCPUs (AMD EPYC, Intel Xeon)."]}